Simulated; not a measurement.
{"material": "amorphous SiO₂/largely crystalline HfO₂ with an oxide layer of 75% Tb and 25% P", "family": "dipole layers between amorphous silica and largely crystalline hafnia", "design": {"dopant": "Tb", "codopant": "P", "share": 25}, "added_cations_1e14_per_cm2": {"P": 1.81, "Tb": 5.44}, "method": "Learned potentials made this structure. NEP89 quenched the two films, and PET-MAD relaxed them, and then, with every mass set to 25 u, melted the middle of the stack at 5000 K, held it at 3200 K for 4.5 ps, cooled it to 1400 K in 9 ps and then to 100 K, and relaxed it. r²SCAN in our DFT code at 500 eV (PAW, Γ point, dipole correction) then relaxed it for up to 12 steps, towards 0.12 eV/Å. Atoms tagged 0 stayed where the potentials put them, and those tagged 2 moved as one body. The undoped stacks' and crystalline oxides' values were calculated beforehand in our DFT code, with the same PAW files. A threshold shift is the vacuum step of a blank, which is the same stack with a layer of HfO₂, less this stack's. The learned potential is poor for open 4f shells, so it melted Y in place of Tb, and only the DFT relaxation tells the two apart. There Tb is trivalent, with its 4f electrons held in the core, so their levels are left out of the gap. In trials with P alone, no chain of bonds joined the silica to the hafnia in 3 of 16 cells. The shift of such a cell is that of two separate faces with the oxide between them, and not of a bonded gate stack.", "check_against_measurements": "This method missed its check: for six elements, differences between mean shifts were 0.32 V off, where 0.25 was allowed and predicting no change gives 0.44. That supports a large change's direction, and not its size. The other quantities are unchecked. No measured shift was compared for P. No measured shift was compared for Tb.", "limits": "There is no silicon channel, gate metal or fixed charge, and the layer was put at the interface by hand. The potentials have no explicit long-range electrostatics. PET-MAD's energies favour large dipoles more than r²SCAN's do, so it probably exaggerates differences between layers. The slab's free faces can set its gap. The melt's height is fixed by an assumed volume for each oxide, which the added thickness mostly repeats.", "note": "This is one small glass. Its step scatters from glass to glass by 0.6 to 1.2 V, depending on the layer, so only the mean of many is a prediction. A state's shares are as our DFT code divides it among the atoms, and another division would give other shares.", "caution": "Some of these results are doubtful; see the notes after them.", "zero_of_the_shifts": "The blank only adds HfO₂ to HfO₂, which should shift nothing, yet its vacuum step lies 0.26 ± 0.05 V from that of the stack with no layer, for an unknown cause. So the zero of these shifts is unsure by about that much, and those from the blank were mostly more negative than the measured ones.", "threshold_shift_of_all_cells_V": {"mean": -0.314, "standard_error": 0.079, "cells": 126, "mean_from_the_stack_with_no_layer": -0.048}, "r2SCAN": {"vacuum_step_hafnia_less_silica_eV": -1.758, "slab_gap_eV": 3.963, "highest_filled_state_shares": {"O": 0.95, "Si": 0.02, "Hf": 0.0, "Tb": 0.03, "P": 0.0}, "lowest_empty_state_shares": {"O": 0.39, "Si": 0.0, "Hf": 0.6, "Tb": 0.0, "P": 0.0}, "threshold_shift_V": 0.335, "largest_force_left_eV_per_angstrom": 0.097, "dopants": {"P": {"effective_coordination_number": 3.98, "oxygen_bond_angstrom": 1.54, "share_of_its_oxygens_on_Si": 0.38, "share_of_its_oxygens_on_Hf": 0.5}, "Tb": {"effective_coordination_number": 5.3, "oxygen_bond_angstrom": 2.274, "share_of_its_oxygens_on_Si": 0.44, "share_of_its_oxygens_on_Hf": 0.64}}, "Si_O_Si_bridges": 40, "oxygens_on_one_Si": 16, "O_O_bonds": 0}, "structure_from_the_learned_potentials": {"cell_angstrom": [10.5, 10.5, 30.0], "elements": "O O Si O O O O O O Si Si O Si Si Si O O O Si O O O Si O O O Si Si O O Si O O O Si O Si O O Si O O O O O Si O Si O Si Si O O Si Si Si O O O O O Si O O O O Si Si O O O O Hf Hf O Hf O O Hf O Hf O O Hf Hf O Hf O Hf O O O O O O Hf O O O O O Hf O Hf O O Hf Hf O O Hf O O O O O O O O O Hf O O O O Hf O O Hf Hf Hf O O Hf O Hf Hf O O O O O Hf O O Tb Tb O P O Tb Tb O O O Tb O O O O P O Tb O O O", "tags": "1000010001111101010001000001111010010001110111011001110010010001001010101112121211112221212222111111221111212121222121221211221211112222222211221111111111111111111111", "positions_angstrom": [[5.321, 4.025, 10.354], [2.27, 1.735, 8.594], [4.449, 5.534, 6.396], [8.019, 7.15, 5.403], [8.524, 3.012, 6.628], [2.254, 6.369, 10.931], [5.318, 6.712, 5.655], [0.569, 9.319, 8.843], [6.514, 10.289, 7.894], [2.792, 0.816, 9.799], [10.18, 5.754, 15.85], [5.882, 8.597, 9.986], [9.056, 1.825, 12.83], [1.219, 0.547, 12.411], [6.81, 8.898, 8.711], [8.768, 6.379, 15.145], [5.598, 1.404, 6.03], [8.337, 9.05, 9.324], [6.651, 0.181, 6.295], [6.735, 7.722, 7.601], [9.37, 0.597, 8.047], [7.587, 1.204, 13.145], [8.494, 4.187, 7.74], [1.124, 5.967, 8.519], [9.398, 8.479, 7.094], [2.342, 7.92, 7.372], [1.857, 1.486, 7.006], [9.592, 3.901, 10.4], [5.507, 8.748, 12.669], [3.108, 6.825, 13.347], [3.826, 3.504, 10.749], [7.057, 4.287, 8.441], [3.505, 4.359, 12.112], [2.818, 5.676, 6.302], [5.484, 4.293, 8.785], [1.922, 9.723, 13.072], [4.62, 2.615, 6.528], [8.17, 0.663, 5.859], [8.886, 5.684, 7.324], [5.855, 7.831, 11.439], [10.11, 0.607, 12.521], [7.277, 1.363, 15.805], [1.88, 10.378, 6.774], [4.85, 6.561, 11.31], [9.106, 2.772, 11.462], [1.691, 5.264, 9.887], [4.791, 5.529, 7.991], [3.484, 6.043, 12.02], [7.371, 9.501, 14.77], [1.972, 9.331, 8.007], [1.638, 6.504, 7.052], [8.695, 5.284, 10.635], [1.932, 1.686, 13.365], [7.472, 5.521, 14.5], [9.27, 1.555, 6.724], [6.573, 7.714, 5.981], [2.86, 4.175, 9.601], [0.367, 1.914, 6.447], [4.869, 4.063, 5.796], [7.332, 4.226, 15.409], [4.868, 2.918, 8.13], [9.285, 6.987, 6.442], [3.149, 9.836, 8.999], [3.758, 1.855, 10.674], [9.59, 3.572, 8.768], [6.321, 9.27, 5.509], [6.877, 0.518, 14.473], [9.541, 9.507, 8.35], [1.599, 0.545, 10.85], [3.066, 2.214, 6.208], [0.589, 4.382, 10.698], [0.346, 6.641, 6.05], [4.959, 4.379, 20.515], [8.297, 4.35, 20.406], [10.185, 0.41, 20.885], [3.137, 0.701, 23.06], [6.619, 3.128, 20.521], [8.387, 9.793, 22.581], [6.604, 1.517, 19.234], [6.636, 7.388, 24.594], [8.432, 9.47, 20.404], [10.132, 5.592, 20.932], [10.031, 3.166, 20.141], [10.142, 1.495, 18.927], [10.137, 5.949, 23.071], [3.133, 4.575, 24.544], [8.39, 3.284, 24.167], [6.701, 8.408, 20.427], [4.888, 8.536, 24.165], [5.314, 0.126, 18.758], [1.388, 7.065, 22.778], [4.886, 1.82, 22.774], [4.887, 7.067, 22.776], [3.135, 9.825, 24.528], [1.846, 2.465, 19.217], [4.985, 9.452, 20.307], [2.293, 0.978, 15.897], [6.649, 7.661, 16.674], [0.903, 5.807, 14.84], [6.673, 0.43, 20.946], [10.135, 7.387, 24.594], [3.137, 5.948, 23.071], [3.094, 8.523, 20.748], [1.25, 4.27, 20.515], [4.673, 5.497, 18.911], [8.455, 5.643, 18.946], [6.636, 5.951, 23.068], [3.274, 0.225, 14.368], [10.141, 2.135, 24.587], [3.344, 9.032, 15.408], [8.387, 8.539, 24.166], [10.175, 8.298, 20.66], [8.392, 4.543, 22.588], [1.391, 1.819, 22.769], [1.382, 9.791, 22.58], [0.992, 0.029, 18.696], [6.639, 9.831, 24.537], [1.516, 8.063, 18.75], [4.892, 9.792, 22.582], [10.142, 4.577, 24.545], [1.285, 9.473, 20.409], [3.137, 2.131, 24.594], [6.598, 5.608, 20.918], [1.428, 5.531, 19.03], [4.882, 4.541, 22.588], [4.886, 3.284, 24.169], [9.559, 2.541, 14.207], [6.637, 4.578, 24.539], [3.121, 6.899, 19.393], [8.414, 2.867, 16.351], [10.145, 6.845, 19.117], [3.147, 5.673, 20.999], [8.386, 7.068, 22.776], [10.139, 0.7, 23.061], [6.637, 2.138, 24.59], [1.387, 8.535, 24.165], [6.637, 0.702, 23.062], [3.139, 7.385, 24.597], [10.136, 9.829, 24.536], [8.388, 1.819, 22.774], [7.932, 2.892, 18.303], [8.379, 0.448, 18.977], [1.39, 3.284, 24.167], [1.387, 4.54, 22.586], [3.132, 0.69, 20.626], [5.435, 8.193, 14.804], [1.669, 9.454, 16.821], [3.109, 3.176, 21.098], [8.539, 6.203, 11.896], [8.091, 5.176, 12.981], [1.085, 7.616, 13.628], [0.942, 2.635, 15.271], [9.798, 6.92, 12.296], [0.236, 8.828, 15.409], [4.451, 2.5, 19.26], [6.549, 6.962, 18.662], [7.411, 7.183, 11.556], [10.16, 1.756, 16.931], [6.144, 6.306, 14.243], [10.23, 6.778, 17.098], [3.142, 2.104, 19.972], [4.607, 8.084, 18.81], [8.63, 8.444, 16.294], [8.697, 8.314, 18.624], [10.047, 4.214, 16.315], [5.24, 0.488, 14.353]]}, "structure_after_r2SCAN": {"cell_angstrom": [10.5, 10.5, 30.0], "elements": "O O Si O O O O O O Si Si O Si Si Si O O O Si O O O Si O O O Si Si O O Si O O O Si O Si O O Si O O O O O Si O Si O Si Si O O Si Si Si O O O O O Si O O O O Si Si O O O O Hf Hf O Hf O O Hf O Hf O O Hf Hf O Hf O Hf O O O O O O Hf O O O O O Hf O Hf O O Hf Hf O O Hf O O O O O O O O O Hf O O O O Hf O O Hf Hf Hf O O Hf O Hf Hf O O O O O Hf O O Tb Tb O P O Tb Tb O O O Tb O O O O P O Tb O O O", "tags": "1000010001111101010001000001111010010001110111011001110010010001001010101112121211112221212222111111221111212121222121221211221211112222222211221111111111111111111111", "positions_angstrom": [[5.309, 4.001, 10.35], [2.27, 1.735, 8.594], [4.449, 5.534, 6.396], [8.019, 7.15, 5.403], [8.524, 3.012, 6.628], [2.127, 6.33, 11.049], [5.318, 6.712, 5.655], [0.569, 9.319, 8.843], [6.514, 10.289, 7.894], [2.774, 0.81, 9.786], [9.988, 5.685, 15.595], [5.811, 8.599, 9.917], [8.902, 1.754, 12.696], [1.065, 0.521, 12.272], [6.81, 8.898, 8.711], [8.552, 6.278, 14.936], [5.598, 1.404, 6.03], [8.332, 9.049, 9.329], [6.651, 0.181, 6.295], [6.735, 7.722, 7.601], [9.37, 0.597, 8.047], [7.432, 1.137, 12.987], [8.494, 4.187, 7.74], [1.124, 5.967, 8.519], [9.398, 8.479, 7.094], [2.342, 7.92, 7.372], [1.857, 1.486, 7.006], [9.549, 3.891, 10.372], [5.318, 8.716, 12.53], [3.154, 6.786, 13.382], [3.814, 3.488, 10.75], [7.057, 4.287, 8.441], [3.506, 4.328, 12.126], [2.818, 5.676, 6.302], [5.484, 4.293, 8.785], [1.788, 9.696, 12.889], [4.62, 2.615, 6.528], [8.17, 0.663, 5.859], [8.886, 5.684, 7.324], [5.735, 7.795, 11.33], [9.955, 0.546, 12.366], [7.12, 1.234, 15.643], [1.88, 10.378, 6.774], [4.722, 6.535, 11.171], [8.993, 2.755, 11.379], [1.636, 5.257, 9.913], [4.791, 5.529, 7.991], [3.456, 6.0, 12.029], [7.052, 9.409, 14.551], [1.972, 9.331, 8.007], [1.638, 6.504, 7.052], [8.67, 5.299, 10.491], [1.75, 1.669, 13.225], [7.288, 5.4, 14.263], [9.27, 1.555, 6.724], [6.573, 7.714, 5.981], [2.836, 4.2, 9.637], [0.367, 1.914, 6.447], [4.869, 4.063, 5.796], [7.15, 4.088, 15.15], [4.868, 2.918, 8.13], [9.285, 6.987, 6.442], [3.149, 9.836, 8.999], [3.728, 1.84, 10.683], [9.59, 3.572, 8.768], [6.321, 9.27, 5.509], [6.656, 0.452, 14.284], [9.541, 9.507, 8.35], [1.497, 0.581, 10.736], [3.066, 2.214, 6.208], [0.543, 4.353, 10.717], [0.346, 6.641, 6.05], [4.727, 4.261, 20.163], [8.073, 4.2, 20.028], [9.929, 0.296, 20.566], [2.9, 0.591, 22.709], [6.372, 3.008, 20.143], [8.15, 9.683, 22.23], [6.394, 1.389, 18.868], [6.398, 7.278, 24.243], [8.186, 9.347, 20.072], [9.916, 5.487, 20.583], [9.826, 3.043, 19.903], [9.892, 1.404, 18.657], [9.899, 5.838, 22.72], [2.896, 4.464, 24.194], [8.153, 3.174, 23.816], [6.447, 8.306, 20.12], [4.651, 8.426, 23.814], [5.09, 0.016, 18.391], [1.151, 6.955, 22.428], [4.648, 1.709, 22.423], [4.65, 6.957, 22.425], [2.898, 9.715, 24.177], [1.609, 2.371, 18.882], [4.738, 9.355, 19.95], [2.129, 0.953, 15.74], [6.436, 7.472, 16.37], [0.7, 5.677, 14.56], [6.424, 0.333, 20.584], [9.898, 7.277, 24.243], [2.9, 5.838, 22.72], [2.864, 8.409, 20.43], [1.035, 4.169, 20.172], [4.437, 5.383, 18.573], [8.25, 5.509, 18.591], [6.399, 5.841, 22.717], [3.11, 0.221, 14.209], [9.904, 2.024, 24.236], [3.133, 9.01, 15.198], [8.15, 8.428, 23.815], [9.93, 8.186, 20.347], [8.155, 4.433, 22.237], [1.154, 1.708, 22.418], [1.145, 9.68, 22.23], [0.742, -0.064, 18.419], [6.402, 9.72, 24.186], [1.278, 7.967, 18.458], [4.655, 9.681, 22.231], [9.904, 4.467, 24.194], [1.04, 9.352, 20.092], [2.9, 2.021, 24.243], [6.367, 5.482, 20.558], [1.208, 5.418, 18.68], [4.645, 4.431, 22.237], [4.649, 3.174, 23.818], [9.404, 2.463, 14.076], [6.4, 4.467, 24.188], [2.886, 6.799, 19.065], [8.279, 2.764, 16.084], [9.914, 6.736, 18.806], [2.908, 5.561, 20.652], [8.148, 6.957, 22.426], [9.902, 0.589, 22.71], [6.4, 2.027, 24.239], [1.15, 8.424, 23.814], [6.4, 0.592, 22.711], [2.902, 7.275, 24.246], [9.899, 9.718, 24.185], [8.151, 1.708, 22.423], [7.856, 2.78, 18.079], [8.152, 0.302, 18.633], [1.152, 3.173, 23.816], [1.15, 4.429, 22.235], [2.914, 0.592, 20.264], [5.125, 7.987, 14.596], [1.413, 9.393, 16.547], [2.888, 3.058, 20.761], [8.438, 6.185, 11.754], [8.015, 5.103, 12.788], [1.006, 7.552, 13.398], [0.835, 2.667, 15.114], [9.667, 6.944, 12.16], [0.028, 8.74, 15.075], [4.205, 2.402, 18.888], [6.323, 6.826, 18.384], [7.28, 7.129, 11.437], [10.014, 1.676, 16.667], [5.956, 6.144, 13.932], [10.083, 6.747, 16.8], [2.913, 2.007, 19.617], [4.369, 7.983, 18.475], [8.38, 8.364, 16.001], [8.433, 8.175, 18.326], [9.855, 4.173, 16.139], [5.037, 0.599, 14.137]]}, "notes_on_the_results": {"known_limit": "Where our DFT code holds a lanthanide's 4f shell in the core, it uses pslibrary's PAW files with an added f projector. That projector was set by agreement with VASP, so a repeat in VASP isn't wholly independent. "}, "run_times": ["melt and quench of 2 cells with the learned potential PET-MAD, 64 runs (166 atoms): 2,420 to 5,360 s each on 4 vCPUs (AMD EPYC, Intel Xeon).", "r²SCAN relaxation in our DFT code, 128 runs (166 atoms): 146 to 1,028 s each on 16 vCPUs (AMD EPYC, Intel Xeon).", "HSE06 single point in our DFT code, 4 runs (166 atoms): 544 to 955 s each on 16 vCPUs (AMD EPYC, Intel Xeon)."]}